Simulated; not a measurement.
{"formula": "Sr4SnSe5", "space_group": "I4", "property": "electric field gradients and quadrupole couplings", "method": {"name": "r²SCAN+rVV10", "program": "dft", "known_error": "In our tests on 74 crystals, 83 quadrupole couplings of various elements lay typically 10% from the measured ones, and within 25% four times in five, though small ones can be far off."}, "notes": ["The gradients are for atoms at rest. Vzz is the tensor's principal value of largest size. A coupling is the size of eQVzz/h, for the isotope's tabulated quadrupole moment Q (Stone, IAEA, INDC(NDS)-0833, 2021). A site's number counts its element's sites in the structure's order.", "Spin–orbit coupling is left out, which can move the gradients at and beside Sn. In our tests it moved some heavy elements' by next to nothing, and Bi's in Bi₂Se₃ by over half.", "The remaining notes are on the crystal's structure and ground state.", "The gap in r²SCAN+rVV10 is typically 20 to 30% too narrow, by our tests."], "values": {"sites": {"Sr": {"Vzz_1e21_V_per_m2": -0.56, "asymmetry": 0.78, "Vzz_axis": "at 90° to its shortest bond (to Se)", "isotope": "87Sr", "quadrupole_coupling_size_MHz": 4.09, "highest_NQR_line_MHz": 0.647}, "Sn": {"Vzz_1e21_V_per_m2": -11.7, "asymmetry": 0.0}, "Se1": {"Vzz_1e21_V_per_m2": 18.1, "asymmetry": 0.0}, "Se2": {"Vzz_1e21_V_per_m2": 7.93, "asymmetry": 0.03}}}, "structure": {"cell": {"a": 9.817, "c": 6.231}, "sites": [["Sr", "8c", 0.1011, 0.2995, 0], ["Sn", "2a", 0, 0, 0.4824], ["Se", "2a", 0, 0, 0.0397], ["Se", "8c", 0.0993, 0.2984, 0.4988]], "relaxed_in": "r²SCAN+rVV10", "starting_structure": "a calculated one from the Alexandria database"}, "ground_state": {"method": "r²SCAN+rVV10", "program": "dft", "energy_above_hull_meV_per_atom": 20, "magnetic_order": "none"}, "run_times": {"this_property": ["r²SCAN+rVV10 single point with electric field gradients (10 atoms, 160 k-points): 37 s on 4 vCPUs (AMD EPYC)."]}}